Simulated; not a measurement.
{"formula": "Li4P2S6", "space_group": "P-3m1", "property": "dielectric response", "method": {"name": "r²SCAN perturbation theory, at 0 K", "program": "dft", "known_error": "In our tests against measurements, in r²SCAN, electronic permittivities of main-group and closed-shell compounds were typically 4% too high (65 crystals), and static ones under 20 were 4% off (85, mostly measured at room temperature)."}, "notes": ["The indices and the reflectance, at normal incidence, hold well below the gap and above the vibrations, and the polarisability is by Clausius and Mossotti's relation. A single permittivity is a mean over directions, and the single index and the reflectance follow from the mean electronic permittivity. The principal indices are listed lowest first, and the birefringence is their spread.", "Tensors have x along a and y in the plane of a and b, and a Born tensor is that of the atom at its site's listed position, with a row for each direction of the field. An element's sites are numbered in the structure's order.", "The listed frequencies are harmonic, at Γ and transverse, with each degenerate set given once. Stability away from Γ wasn't calculated.", "The remaining notes are on the crystal's structure and ground state.", "The gap in r²SCAN is typically 20 to 30% too narrow, by our tests."], "caution": "Some of these results are doubtful; see the notes after them.", "structure": {"cell": {"a": 10.541, "c": 6.608}, "sites": [["Li", "6g", 0.3331, 0, 0], ["Li", "6h", 0.3335, 0, 0.5], ["P", "2c", 0, 0, 0.3302], ["P", "2d", "1/3", "2/3", 0.1654], ["P", "2d", "1/3", "2/3", 0.8239], ["S", "6i", 0.1082, 0.8918, 0.7412], ["S", "6i", 0.2253, 0.7747, 0.2392], ["S", "6i", 0.4416, 0.5584, 0.7534]], "relaxed_in": "r²SCAN", "starting_structure": "a calculated one from the Materials Cloud three-dimensional crystals database, as copied in the data set Massive Atomic Diversity"}, "values": {"static_permittivity": 10.6, "electronic_permittivity": 4.95, "ionic_permittivity": 5.64, "refractive_index": 2.22, "principal_refractive_indices": [2.082, 2.291, 2.291], "birefringence": 0.209, "reflectance_below_the_gap": 0.144, "electronic_polarisability_Å3_per_formula_unit": 28.7, "static_permittivity_tensor": [[11.3, 0, 0], [0, 11.3, 0], [0, 0, 9.15]], "electronic_permittivity_tensor": [[5.25, 0, 0], [0, 5.25, 0], [0, 0, 4.34]], "born_charges_e": [{"site": "Li1", "mean": 1.25, "tensor": [[1.31, 0, 0], [0, 1.31, -0.01], [0, 0.18, 1.12]]}, {"site": "Li2", "mean": 1.35, "tensor": [[1.32, 0, 0], [0, 1.32, -0.02], [0, 0.18, 1.4]]}, {"site": "P1", "mean": 2.31, "tensor": [[2.76, 0, 0], [0, 2.76, 0], [0, 0, 1.4]]}, {"site": "P2", "mean": 2.3, "tensor": [[2.77, 0, 0], [0, 2.77, 0], [0, 0, 1.36]]}, {"site": "P3", "mean": 2.28, "tensor": [[2.78, 0, 0], [0, 2.78, 0], [0, 0, 1.27]]}, {"site": "S1", "mean": -1.63, "tensor": [[-2.04, 0.42, -0.3], [0.42, -1.55, 0.18], [-0.42, 0.24, -1.31]]}, {"site": "S2", "mean": -1.63, "tensor": [[-2.04, 0.42, 0.31], [0.42, -1.55, -0.18], [0.43, -0.25, -1.29]]}, {"site": "S3", "mean": -1.63, "tensor": [[-2.06, 0.43, 0.35], [0.43, -1.56, -0.2], [0.5, -0.29, -1.27]]}], "infrared_active_frequencies_cm-1": [81, 113, 121, 160, 168, 180, 188, 200, 201, 204, 215, 228, 238, 246, 253, 263, 273, 289, 290, 317, 343, 370, 383, 434, 446, 537, 566, 575, 609], "permittivity_that_each_adds": [0.0, 0.01, 0.0, 0.36, 0.26, 0.0, 0.0, 0.25, 0.18, 0.76, 0.76, 0.0, 0.04, 0.1, 0.0, 0.19, 1.41, 0.26, 0.54, 0.0, 0.0, 0.0, 0.0, 0.1, 0.01, 0.0, 0.4, 0.0, 0.0], "other_optical_frequencies_cm-1": [81, 97, 101, 103, 119, 122, 122, 155, 160, 161, 174, 183, 186, 187, 191, 197, 201, 215, 215, 216, 232, 232, 242, 243, 256, 257, 275, 280, 287, 291, 293, 321, 340, 381, 384, 434, 537, 543, 568, 574, 609], "highest_polar_longitudinal_frequency_cm-1": 609}, "ground_state": {"method": "r²SCAN", "program": "dft", "energy_above_hull_meV_per_atom": 0, "magnetic_order": "none"}, "notes_on_the_results": {"notes": ["The k-mesh may be coarse for the vibrations. It wasn't refined further, since a small error in their forces would change the static permittivity by under 4%.", "Of the 5.64 that the ions add to the mean permittivity, 1.41 comes from the vibration at 273 cm⁻¹ (kinetic energy 51% S and 44% Li), 0.76 from that at 204 cm⁻¹ (64% Li and 29% P) and 0.76 from that at 215 cm⁻¹ (49% Li and 44% S). The lowest vibration that adds 0.1 or more is at 160 cm⁻¹ (73% S and 26% Li), and adds 0.36. The polar vibrations' mean frequency, weighted by what each adds and taken over inverse squares, is 232 cm⁻¹.", "The lowest optical vibration's kinetic energy is 70% S and 28% P, and the highest one's 62% P and 35% S.", "The structure's symmetry forbids piezoelectricity.", "The remaining notes are on the crystal's structure and ground state.", "Learned potentials relaxed some other structures of this formula and put them higher, and DFT didn't calculate them, so one may still be lower."]}, "run_times": {"this_property": ["r²SCAN DFPT Γ-point phonons, permittivity and Born charges with their ground state (36 atoms, 18 k-points, further k-points of its own for the field's response): 63 s on 16 vCPUs (Intel Xeon)."]}}